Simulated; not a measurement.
{"formula": "NaCaHgF6", "space_group": "P4_2nm", "property": "relaxed structure and formation energy", "method": {"name": "r²SCAN", "program": "dft", "known_error": "On oxides and halides in our tests, it missed measured formation enthalpies by 0.07 eV per atom and volumes by 1% on average. Its competing phases and elements may have used any of our builds. Put on one zero, their energies agreed within 0.13 meV per atom in nine of ten, but about one magnetic run in fifty ended in another state."}, "notes": ["A learned potential took the relaxation's first steps, and DFT finished it. No distortion of lower symmetry was looked for, except any that an order of spins or orbitals brings, so the crystal may be unstable against one.", "The values with spin–orbit coupling rest on a further run, with no atom moved and the spins started along c. All the others leave it out.", "The hull is built from a list of measured and predicted phases of these elements, in the same method. Most of those were relaxed by a learned potential and then loosely by DFT, which in a few left the potential's cell as it was.", "A label such as F1 counts that element's sites, in the structure's order.", "The formation energy is relative to bcc Na, fcc Ca, solid Hg and F₂ molecules.", "Our list of phases has no other structure of this formula, so none was compared.", "Its gap is called direct or indirect in the zone of the magnetic cell, which is twice as large as the crystal's primitive cell and folds its bands.", "r²SCAN can choose the wrong magnetic order, or give one to a crystal that really has none."], "caution": "Some of these results are doubtful; see the notes after them.", "structure": {"cell": {"a": 5.046, "c": 10.837}, "sites": [["Na", "2a", 0, 0, 0], ["Ca", "2a", 0, 0, 0.3421], ["Hg", "2a", 0, 0, 0.67], ["F", "4c", 0.1908, 0.1908, 0.5062], ["F", "4c", 0.1922, 0.1922, 0.8317], ["F", "4c", 0.2092, 0.2092, 0.1734]], "relaxed_in": "r²SCAN", "before_relaxation": {"source": "a calculated one from the Alexandria database", "space_group": "P4_2nm", "cell": {"a": 5.199, "c": 10.799}, "sites": [["Na", "2a", 0, 0, 0], ["Ca", "2a", 0, 0, 0.3339], ["Hg", "2a", 0, 0, 0.6667], ["F", "4c", 0.1878, 0.1878, 0.5032], ["F", "4c", 0.1921, 0.1921, 0.8272], ["F", "4c", 0.1988, 0.1988, 0.1705]]}}, "values": {"formation_energy_eV_per_atom": -2.588, "energy_above_hull_meV_per_atom": 98, "cohesive_energy_eV_per_atom": 3.58, "band_gap_eV": 0.37, "gap_is_direct": true, "least_direct_gap_eV": 0.37, "density_g_per_cm3": 4.55, "volume_Å3_per_atom": 15.33, "magnetic_order": "antiferromagnetic", "kind_of_order_is_decided_in_this_method": true, "net_moment_μB_per_formula_unit": 0.0, "formation_energy_with_spin_orbit_eV_per_atom": -2.593, "band_gap_with_spin_orbit_eV": 0.38, "dimensions_of_bonding": 3, "is_polar": true, "nearest_neighbours_Å": {"Hg–F": 2.08, "Ca–F": 2.2, "Na–F": 2.21}, "neighbours": {"Na": "6 F (2 at 2.21, 2 at 2.28 and 2 at 2.40 Å) [NaF₆ octahedron, angles 74 to 105°]", "Ca": "6 F (2 at 2.20, 2 at 2.24 and 2 at 2.36 Å) [CaF₆ octahedron, angles 75 to 103°]", "Hg": "6 F (2 at 2.08, 2 at 2.22 and 2 at 2.24 Å) [HgF₆ octahedron, angles 75 to 104°]", "F1": "1 Na at 2.21 Å, 1 Hg at 2.24 Å and 1 Ca at 2.24 Å", "F2": "1 Ca at 2.20 Å, 1 Hg at 2.22 Å and 1 Na at 2.28 Å", "F3": "1 Hg at 2.08 Å, 1 Ca at 2.36 Å and 1 Na at 2.40 Å"}, "shortest_distances_of_other_pairs_Å": {"Ca–Hg": 3.55, "Na–Hg": 3.58, "Na–Ca": 3.71}, "lowest_mixture_of_other_formulas": [{"formula": "NaHgF4", "space_group": "I4/mcm", "share_of_atoms": 0.667, "formation_energy_eV_per_atom": -1.907, "structure_is_by_analogy": true}, {"formula": "CaF2", "space_group": "Fm-3m", "share_of_atoms": 0.333, "formation_energy_eV_per_atom": -4.245, "structure_is_from": "the Materials Project"}], "energy_above_that_mixture_meV_per_atom": 98}, "notes_on_the_results": {"notes": ["Through its 6 F, Na shares edges with 1 Ca and 1 Hg, and corners with 4 Ca and 4 Hg. Through its 6 F, Ca shares edges with 1 Na and 1 Hg, and corners with 4 Na and 4 Hg. Through its 6 F, Hg shares edges with 1 Na and 1 Ca, and corners with 4 Na and 4 Ca.", "Spin–orbit coupling changes the gap by at most a third, and on average narrows the direct gaps by under a third of the least one, so the bands are taken not to be inverted by it. Its band edges weren't searched for again with spin–orbit coupling, so its gap with that may be too wide.", "In r²SCAN, a gap as narrow as this crystal's is often half the real one, or less."]}, "run_times": {"relaxation_and_ground_state": ["The learned potential PET-MAD, first guess at the structure, which DFT may not use (18 atoms): 15 s on 4 vCPUs (AMD EPYC).", "r²SCAN single point, 6 runs (18 atoms): from 15 s (75 k-points, light settings) to 72 s (144 k-points, spin-polarised) on 4 vCPUs (Intel Xeon), summing to 3.8 min.", "r²SCAN single point, 7 runs (36 atoms, spin-polarised): from 12 s (32 k-points, light settings) to 58 s (72 k-points) on 16 vCPUs (Intel Xeon), summing to 3.4 min.", "r²SCAN relaxation (18 atoms, 144 k-points, spin-polarised, 10 steps): 71 s on 16 vCPUs (Intel Xeon).", "r²SCAN single point with band energies, 3 runs (36 atoms, spin-polarised): from 27 s (24 k-points, bands at 15 k-points) to 4.1 min (72 k-points, bands at 108 k-points) on 16 vCPUs (Intel Xeon), summing to 7.0 min.", "r²SCAN+SOC single point with band energies (36 atoms, 24 k-points, bands at 15 k-points): 1.8 min on 16 vCPUs (Intel Xeon).", "Together these used 3.8 vCPU-hours."]}}